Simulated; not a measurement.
{"formula": "SrNiCuSi", "space_group": "R3m", "property": "relaxed structure and formation energy", "method": {"name": "r²SCAN", "program": "dft", "known_error": "On alloys and other crystals with few anions or none in our tests, it missed measured formation enthalpies by 0.05 eV per atom and volumes by 1.5% on average. Its competing phases and elements may have used any of our builds. Put on one zero, their energies agreed within 0.13 meV per atom in nine of ten, but about one magnetic run in fifty ended in another state."}, "notes": ["A learned potential took the relaxation's first steps, and DFT finished it. No distortion of lower symmetry was looked for, except any that an order of spins or orbitals brings, so the crystal may be unstable against one.", "The hull is built from a list of measured and predicted phases of these elements, in the same method. Most of those were relaxed by a learned potential and then loosely by DFT, which in a few left the potential's cell as it was.", "In our tests the cohesive energies of 22 transition metals missed by 0.4 eV per atom on average, and a compound carries its elements' errors in proportion.", "The states at the Fermi level are averaged over about 0.1 eV.", "The formation energy is relative to fcc Sr (ferromagnetic in r²SCAN, unlike the real metal; the moments lower that metal by about 8 meV per Sr atom), ferromagnetic fcc Ni, fcc Cu and diamond Si.", "Our list of phases has no other structure of this formula, so none was compared."], "values": {"formation_energy_eV_per_atom": -0.412, "energy_above_hull_meV_per_atom": 6, "cohesive_energy_eV_per_atom": 4.16, "band_gap_eV": 0.0, "states_at_fermi_level_per_eV_per_atom": 0.41, "unenhanced_sommerfeld_coefficient_mJ_per_K2_per_mol_of_atoms": 0.97, "density_g_per_cm3": 5.23, "volume_Å3_per_atom": 18.88, "magnetic_order": "none", "dimensions_of_bonding": 3, "is_polar": true, "nearest_neighbours_Å": {"Ni–Si": 2.35, "Cu–Si": 2.4, "Sr–Ni": 2.99}, "neighbours": {"Sr": "4 Ni (1 at 2.99 and 3 at 3.29 Å), 4 Cu (1 at 3.00 and 3 at 3.28 Å) and 6 Si (3 at 3.43 and 3 at 3.64 Å)", "Ni": "3 Si at 2.35 Å, 3 Cu at 2.44 Å and 4 Sr (1 at 2.99 and 3 at 3.29 Å)", "Cu": "3 Si at 2.40 Å, 3 Ni at 2.44 Å and 4 Sr (1 at 3.00 and 3 at 3.28 Å)", "Si": "3 Ni at 2.35 Å, 3 Cu at 2.40 Å and 6 Sr (3 at 3.43 and 3 at 3.64 Å)"}, "lowest_mixture_of_other_formulas": [{"formula": "SrNiSi", "space_group": "P2_13", "share_of_atoms": 0.621, "formation_energy_eV_per_atom": -0.552, "structure_is_by_analogy": true}, {"formula": "SrCu13", "space_group": "Fm-3c", "share_of_atoms": 0.241, "formation_energy_eV_per_atom": -0.031, "structure_is_by_analogy": true}, {"formula": "SrNi5Si3", "space_group": "Cmcm", "share_of_atoms": 0.078, "formation_energy_eV_per_atom": -0.587, "structure_is_from": "Alexandria"}, {"formula": "Sr2Cu3Si2", "space_group": "R-3m", "share_of_atoms": 0.06, "formation_energy_eV_per_atom": -0.369, "structure_is_from": "our own calculations"}], "energy_above_that_mixture_meV_per_atom": 6}, "structure": {"cell": {"a": 4.059, "c": 15.879}, "sites": [["Sr", "3a", 0, 0, 0], ["Ni", "3a", 0, 0, 0.1883], ["Cu", "3a", 0, 0, 0.8111], ["Si", "3a", 0, 0, 0.5091]], "relaxed_in": "r²SCAN", "before_relaxation": {"source": "a calculated one from the Alexandria database", "space_group": "R3m", "cell": {"a": 4.091, "c": 15.973}, "sites": [["Sr", "3a", 0, 0, 0], ["Ni", "3a", 0, 0, 0.1895], ["Cu", "3a", 0, 0, 0.8099], ["Si", "3a", 0, 0, 0.5101]]}}, "notes_on_the_results": {"notes": ["No lower state came from starting with parallel or opposed spins."]}, "run_times": {"relaxation_and_ground_state": ["The learned potential PET-OMat, first guess at the structure, which DFT may not use (4 atoms): 8 s on 4 vCPUs (AMD EPYC).", "r²SCAN single point, 7 runs: from 13 s (4 atoms, 500 k-points, light settings) to 58 s (8 atoms, 392 k-points, spin-polarised, light settings) on 4 vCPUs (Intel Xeon), summing to 2.8 min.", "r²SCAN single point, 2 runs (8 atoms, spin-polarised, light settings): 24 s (392 k-points) and 25 s (250 k-points) on 16 vCPUs (Intel Xeon).", "r²SCAN relaxation (4 atoms, 675 k-points, 4 steps): 31 s on 4 vCPUs (Intel Xeon).", "r²SCAN relaxation (4 atoms, 2,560 k-points, 5 steps): 17 s on 16 vCPUs (Intel Xeon).", "r²SCAN single point with band energies (4 atoms, 675 k-points, bands at 264 k-points): 50 s on 4 vCPUs (Intel Xeon).", "Together these used 35 vCPU-minutes."]}}